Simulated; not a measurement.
{"formula": "NiTiO3", "space_group": "R-3", "property": "relaxed structure and ground state", "method": {"name": "revPBE+D3", "program": "dft", "in_general": "The crystal is relaxed with density functional theory in a plane-wave PAW code, using revPBE+D3, with spin. That is revPBE, a GGA functional, with the D3(BJ) correction for dispersion forces. DFT starts from a learned potential's guess (PET-MAD or PET-OMat) where that lies near the starting structure, and from the starting structure too where the guess goes far. A few collinear magnetic orders are tried wherever a moment survives, and the relaxation keeps the starting symmetry unless such an order lowers it. All this is at 0 K, for perfectly ordered crystals, without zero-point energy, spin–orbit coupling or a Hubbard U."}, "caution": "Some of these results are doubtful; see the notes after them.", "structure": {"cell": {"a": 5.043, "c": 13.7}, "sites": [["Ni", "6c", 0, 0, 0.1504], ["Ti", "6c", 0, 0, 0.3565], ["O", "18f", 0.0126, 0.6976, 0.2526]], "relaxed_in": "revPBE+D3", "starting_structure": "a measured one from the Crystallography Open Database", "before_relaxation": {"space_group": "R-3", "cell": {"a": 5.032, "c": 13.792}, "sites": [["Ni", "6c", 0, 0, 0.1494], ["Ti", "6c", 0, 0, 0.3555], ["O", "18f", 0.0178, 0.7027, 0.2545]]}}, "values": {"volume_Å3_per_atom": 10.06, "density_g_per_cm3": 5.1, "formation_energy_eV_per_atom": -1.994, "band_gap_eV": 1.23, "least_direct_gap_eV": 1.35, "magnetic_order": "antiferromagnetic", "net_spin_moment_μB_per_formula_unit": 0.0, "largest_atomic_spin_moment_μB": 1.5}, "measured": ["Measured at an unlisted temperature: a = 5.032 Å and c = 13.792 Å (Liferovich and Mitchell, Physics and Chemistry of Minerals, 2005; COD 9007389). The relaxed volume is 0.2% smaller. In the measured cell, the relaxed fractional coordinates put every atom within 0.04 Å of its measured place."], "notes_on_the_results": {"notes": ["Relaxed NiTiO₃: space group R-3, 10 atoms in the primitive cell, 10.06 Å³ per atom, 5.10 g/cm³", "Neighbours: Ni has 6 O (3 at 2.03 and 3 at 2.10 Å) [NiO₆ octahedron, angles 80 to 100°]. Ti has 6 O (3 at 1.87 and 3 at 2.11 Å) [TiO₆ octahedron, uneven bonds, angles 80 to 104°]. O has 2 Ti at 1.87 and 2.11 Å and 2 Ni at 2.03 and 2.10 Å. The shortest Ni–Ti distance is 2.82 Å, Ni–Ni 2.95 Å and Ti–Ti 2.98 Å.", "Formation energy: −1.994 eV per atom, from ferromagnetic fcc Ni (space group Fm-3m), ω-Ti (space group P6/mmm; revPBE+D3 puts this form 19 meV per atom lower than hcp Ti) and O₂ molecules.", "D3's coefficients for Ni aren't steady in this crystal. As its lengths go from 85% to 102%, their change moves D3's energy by 19.1 meV per atom, by the program s-dftd3. In our tests of HSE06+D3, crystals in which it moved by over 8 meV per atom typically came out 2% larger in volume than in r²SCAN+rVV10, and others 3% smaller. So this cell and its energy may be false.", "Magnetism: antiferromagnetic, with no net moment. Spins are parallel out to 2.95 Å, and opposed in all of the Ni–Ni pairs at 4.12 Å and in none at 5.04 Å. The spins form alternating (001) layers, 4.6 Å apart. The moments within atomic spheres, whose radii are about 0.4 of each atom's shortest bond and so grow with it, are Ni ±1.50, Ti ±0.06, O ±0.08 μB.", "This is the lowest state found from nine collinear starts. On the structure relaxed from parallel spins, rougher runs with fewer k-points give the states these energies in meV per Ni, by the share of Ni–Ni pairs that are opposed: this order (none at 2.95 Å and all at 4.12 Å), −11.3; all at 2.95 Å and none at 4.12 Å, −9.9; all at 2.95 Å and all at 4.12 Å, −9.8; 2/3 at 2.95 Å and none at 4.12 Å, −8.4; parallel, 0. With the full k-points, and relaxed only where that promised a gain, this state lies 11.3 meV per Ni below parallel spins. This order promised next to none, so its structure is the one to which the parallel start relaxed. The list leaves out further states, from −6.2 up.", "Band gap (revPBE+D3): 1.23 eV, indirect. The least direct gap is 1.35 eV. That is in the zone of the magnetic cell, which is twice as large as the crystal's primitive cell and folds its bands."], "on_the_method": {"caveats": ["D3's coefficients for Ni aren't steady in this crystal. As its lengths go from 85% to 102%, their change moves D3's energy by 19.1 meV per atom, by the program s-dftd3. In our tests of HSE06+D3, crystals in which it moved by over 8 meV per atom typically came out 2% larger in volume than in r²SCAN+rVV10, and others 3% smaller. So this cell and its energy may be false.", "D3's coefficients change steeply with this crystal's size, which may have given it a false cell, energy, modulus or magnetic order."]}}, "run_times": {"this_calculation": ["revPBE+D3 single point, 13 runs: from 6 s (10 atoms, 4×4×4 k-mesh, light settings) to 59 s (10 atoms, 432 k-points, spin-polarised) on 4 vCPUs (Intel Xeon), summing to 5.0 min.", "revPBE+D3 single point (20 atoms, 256 k-points, spin-polarised): 10 s on 16 vCPUs (Intel Xeon).", "revPBE+D3 relaxation, 2 runs (10 atoms, 98 k-points, spin-polarised): 42 s (7 steps) and 80 s (4 steps) on 4 vCPUs (Intel Xeon).", "revPBE+D3 single point with band energies, 2 runs (20 atoms, 256 k-points, spin-polarised): 11 s (bands at 10 k-points) and 27 s (bands at 46 k-points) on 16 vCPUs (Intel Xeon).", "s-dftd3, D3 dispersion energies at several volumes (10 atoms): 1 s on 4 vCPUs (AMD EPYC).", "Together these used 41 vCPU-minutes."]}}